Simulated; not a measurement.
{"series": "The ions of HfF2(NMe2)ₙ, in the gas", "what_changes": "the number of NMe2 ligands, n", "about": "These values are gathered from the members' own records, and the series may have further members that aren't given here. A pair of members is compared in the methods that have both. The methods disagree on it if two put it in opposite orders, each by more than any stated margin, and it's otherwise too close to tell if one is within that margin. Signs are counted likewise. A percentage is null where the mean size is within the margin. Agreement between methods doesn't show that they're right.", "quantities": [{"quantity": "the vertical ionisation energy, in eV", "methods_and_checks": ["Single points in PySCF, in a triple-zeta basis with diffuse functions (quadruple zeta for CCSD(T)), on ωB97X-D3(BJ) structures, with a shared spin–orbit shift and, unless the value is vertical, zero-point energy. A member may never have been made. The check that follows covers only the members that are marked as within it. On 24 measured vertical ionisation energies of transition metals' compounds (d⁰ and d¹⁰ halides and oxides, metallocenes and two carbonyls), ωB97M-V is off by a mean of 0.22 eV (2.3%), which passes the limit of 5% that was set beforehand, as do its trends."], "members": [{"member": "HfF2", "ωB97M-V": 8.05, "PBE0-D3(BJ)": 7.84, "r²SCAN-D4": 7.84, "B2GP-PLYP-D3(BJ)": 7.94, "CCSD(T)": 8.1}, {"member": "HfF2(NMe2)", "ωB97M-V": 7.04, "PBE0-D3(BJ)": 7.1, "r²SCAN-D4": 7.14, "B2GP-PLYP-D3(BJ)": 7.02, "CCSD(T)": 7.01}, {"member": "HfF2(NMe2)2", "ωB97M-V": 8.4, "PBE0-D3(BJ)": 8.21, "r²SCAN-D4": 7.96, "B2GP-PLYP-D3(BJ)": 8.4}], "agreement": {"margin": 0.05, "all methods": {"on_each_member's_sign": {"agree": 3, "disagree": 0}, "on_each_pair's_order": {"agree": 3, "disagree": 0}}, "PBE0-D3(BJ) against ωB97M-V": {"on_each_member's_sign": {"agree": 3, "disagree": 0}, "on_each_pair's_order": {"agree": 3, "disagree": 0}, "mean_difference": -0.113, "mean_absolute_difference_as_percent_of_the_mean_size": 2.0, "mean_absolute_difference_in_changes_between_members_as_percent_of_their_mean_size": 19.9}, "r²SCAN-D4 against ωB97M-V": {"on_each_member's_sign": {"agree": 3, "disagree": 0}, "on_each_pair's_order": {"agree": 3, "disagree": 0}, "mean_difference": -0.183, "mean_absolute_difference_as_percent_of_the_mean_size": 3.2, "mean_absolute_difference_in_changes_between_members_as_percent_of_their_mean_size": 39.7}, "B2GP-PLYP-D3(BJ) against ωB97M-V": {"on_each_member's_sign": {"agree": 3, "disagree": 0}, "on_each_pair's_order": {"agree": 3, "disagree": 0}, "mean_difference": -0.0433, "mean_absolute_difference_as_percent_of_the_mean_size": 0.6, "mean_absolute_difference_in_changes_between_members_as_percent_of_their_mean_size": 8.1}, "CCSD(T) against ωB97M-V": {"on_each_member's_sign": {"agree": 2, "disagree": 0}, "on_each_pair's_order": {"agree": 1, "disagree": 0}, "mean_difference": 0.01, "mean_absolute_difference_as_percent_of_the_mean_size": 0.5, "mean_absolute_difference_in_changes_between_members_as_percent_of_their_mean_size": 7.9}}}, {"quantity": "the adiabatic ionisation energy, in eV", "methods_and_checks": ["Single points in PySCF, in a triple-zeta basis with diffuse functions (quadruple zeta for CCSD(T)), on ωB97X-D3(BJ) structures, with a shared spin–orbit shift and, unless the value is vertical, zero-point energy. A member may never have been made. Each ion has the lowest form that any start reached. Other isomers weren't searched for, and may lie lower. The check that follows covers only the members that are marked as within it. On 23 measured adiabatic ionisation energies of transition metals' compounds (small oxides, carbonyls, Cp compounds and three monofluorides), ωB97M-V is off by a mean of 0.22 eV (2.9%), which passes the limit of 5% that was set beforehand, as do its trends."], "members": [{"member": "HfF2", "ωB97M-V": 7.78, "PBE0-D3(BJ)": 7.52, "r²SCAN-D4": 7.48, "B2GP-PLYP-D3(BJ)": 7.68, "CCSD(T)": 7.86}, {"member": "HfF2(NMe2)", "ωB97M-V": 6.81, "PBE0-D3(BJ)": 6.84, "r²SCAN-D4": 6.87, "B2GP-PLYP-D3(BJ)": 6.81, "CCSD(T)": 6.83}, {"member": "HfF2(NMe2)2", "ωB97M-V": 7.76, "PBE0-D3(BJ)": 7.51, "r²SCAN-D4": 7.35, "B2GP-PLYP-D3(BJ)": 7.72}], "agreement": {"margin": 0.05, "all methods": {"on_each_member's_sign": {"agree": 3, "disagree": 0}, "on_each_pair's_order": {"agree": 2, "disagree": 0, "too_close_to_tell": 1}}, "PBE0-D3(BJ) against ωB97M-V": {"on_each_member's_sign": {"agree": 3, "disagree": 0}, "on_each_pair's_order": {"agree": 2, "disagree": 0, "too_close_to_tell": 1}, "mean_difference": -0.16, "mean_absolute_difference_as_percent_of_the_mean_size": 2.4, "mean_absolute_difference_in_changes_between_members_as_percent_of_their_mean_size": 29.9}, "r²SCAN-D4 against ωB97M-V": {"on_each_member's_sign": {"agree": 3, "disagree": 0}, "on_each_pair's_order": {"agree": 2, "disagree": 0, "too_close_to_tell": 1}, "mean_difference": -0.217, "mean_absolute_difference_as_percent_of_the_mean_size": 3.4, "mean_absolute_difference_in_changes_between_members_as_percent_of_their_mean_size": 48.5}, "B2GP-PLYP-D3(BJ) against ωB97M-V": {"on_each_member's_sign": {"agree": 3, "disagree": 0}, "on_each_pair's_order": {"agree": 2, "disagree": 0, "too_close_to_tell": 1}, "mean_difference": -0.0467, "mean_absolute_difference_as_percent_of_the_mean_size": 0.6, "mean_absolute_difference_in_changes_between_members_as_percent_of_their_mean_size": 10.3}, "CCSD(T) against ωB97M-V": {"on_each_member's_sign": {"agree": 2, "disagree": 0}, "on_each_pair's_order": {"agree": 1, "disagree": 0}, "mean_difference": 0.05, "mean_absolute_difference_as_percent_of_the_mean_size": 0.7, "mean_absolute_difference_in_changes_between_members_as_percent_of_their_mean_size": 6.2}}}, {"quantity": "the adiabatic electron affinity, in eV", "methods_and_checks": ["Single points in PySCF, in a triple-zeta basis with diffuse functions (quadruple zeta for CCSD(T)), on ωB97X-D3(BJ) structures, with a shared spin–orbit shift and, unless the value is vertical, zero-point energy. A member may never have been made. Each ion has the lowest form that any start reached. Other isomers weren't searched for, and may lie lower. The check that follows covers only the members that are marked as within it. On 36 measured adiabatic electron affinities of transition metals' compounds (mostly oxides and carbonyls, with only two halides), ωB97M-V is off by a mean of 0.20 eV (9.8%), which passes the limit of 12% that was set beforehand, as do its trends."], "members": [{"member": "HfF2", "ωB97M-V": 0.79, "PBE0-D3(BJ)": 0.91, "r²SCAN-D4": 0.85, "B2GP-PLYP-D3(BJ)": 0.83, "CCSD(T)": 0.77}, {"member": "HfF2(NMe2)", "ωB97M-V": 0.73, "PBE0-D3(BJ)": 0.64, "r²SCAN-D4": 0.56, "B2GP-PLYP-D3(BJ)": 0.74, "CCSD(T)": 0.86}, {"member": "HfF2(NMe2)2", "note": "In ωB97M-V the anion lies above the neutral and a free electron, so it's at best metastable.", "ωB97M-V": -0.18, "PBE0-D3(BJ)": -0.18, "r²SCAN-D4": -0.13, "B2GP-PLYP-D3(BJ)": -0.19}], "agreement": {"margin": 0.05, "all methods": {"on_each_member's_sign": {"agree": 3, "disagree": 0}, "on_each_pair's_order": {"agree": 2, "disagree": 1}}, "PBE0-D3(BJ) against ωB97M-V": {"on_each_member's_sign": {"agree": 3, "disagree": 0}, "on_each_pair's_order": {"agree": 3, "disagree": 0}, "mean_difference": 0.01, "mean_absolute_difference_as_percent_of_the_mean_size": 12.4, "mean_absolute_difference_in_changes_between_members_as_percent_of_their_mean_size": 21.6}, "r²SCAN-D4 against ωB97M-V": {"on_each_member's_sign": {"agree": 3, "disagree": 0}, "on_each_pair's_order": {"agree": 3, "disagree": 0}, "mean_difference": -0.02, "mean_absolute_difference_as_percent_of_the_mean_size": 16.5, "mean_absolute_difference_in_changes_between_members_as_percent_of_their_mean_size": 23.7}, "B2GP-PLYP-D3(BJ) against ωB97M-V": {"on_each_member's_sign": {"agree": 3, "disagree": 0}, "on_each_pair's_order": {"agree": 3, "disagree": 0}, "mean_difference": 0.0133, "mean_absolute_difference_as_percent_of_the_mean_size": 3.5, "mean_absolute_difference_in_changes_between_members_as_percent_of_their_mean_size": 5.2}, "CCSD(T) against ωB97M-V": {"on_each_member's_sign": {"agree": 2, "disagree": 0}, "on_each_pair's_order": {"agree": 0, "disagree": 1}, "mean_difference": 0.055, "mean_absolute_difference_as_percent_of_the_mean_size": 9.9, "mean_absolute_difference_in_changes_between_members_as_percent_of_their_mean_size": 250.0}}}, {"quantity": "the peak of the total cross section for ionisation by electrons, in Å²", "methods_and_checks": ["The binary-encounter-Bethe (BEB) model, on PySCF's Hartree–Fock orbitals with its threshold moved to DFT's ionisation energy, or on G₀W₀'s levels from ωB97X-D3(BJ). Both have core potentials beyond Ne. On 1 measured peak cross section of a transition metal's compound, BEB on Hartree–Fock's levels is off by 0.30 Å² (2.0%), but that is too few to judge."], "members": [{"member": "HfF2", "BEB on Hartree–Fock's levels": 6.18, "BEB on G₀W₀'s levels": 7.18}, {"member": "HfF2(NMe2)", "BEB on Hartree–Fock's levels": 13.1, "BEB on G₀W₀'s levels": 15.1}, {"member": "HfF2(NMe2)2", "BEB on Hartree–Fock's levels": 20.0, "BEB on G₀W₀'s levels": 23.1}], "agreement": {"BEB on G₀W₀'s levels against BEB on Hartree–Fock's levels": {"on_each_member's_sign": {"agree": 3, "disagree": 0}, "on_each_pair's_order": {"agree": 3, "disagree": 0}, "mean_difference": 2.03, "mean_absolute_difference_as_percent_of_the_mean_size": 15.5, "mean_absolute_difference_in_changes_between_members_as_percent_of_their_mean_size": 15.2}}}, {"quantity": "the mean static electronic polarisability, in Å³", "methods_and_checks": ["ωB97M-V without its VV10 term, in PySCF, with all electrons in x2c-TZVPPall and diffuse functions. The polarisability is the electronic part alone, from the dipole in small static fields. The check that follows covers only the members that are marked as within it. On 16 measured polarisabilities (of hydrides, halides, three metallocenes and OsO4), ωB97M-V is off by a mean of 0.31 Å³ (3.6%), which passes the limit of 6% that was set beforehand, as do its trends."], "members": [{"member": "HfF2", "ωB97M-V": 9.96}, {"member": "HfF2(NMe2)", "ωB97M-V": 12.5}, {"member": "HfF2(NMe2)2", "ωB97M-V": 16.0}]}]}